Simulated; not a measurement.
{"formula": "GaSb", "space_group": "F-43m", "property": "large polarons", "method": {"name": "r²SCAN+rVV10, by Fröhlich's model and Feynman's solution of it, from the band masses, the Born charges and the vibrations at Γ, with the response to a field in r²SCAN", "program": "dft", "known_error": "In our tests on six simple semiconductors and halides, the electrons' coupling lay within 20% of the value that follows from measurements in five (listed by Devreese, arXiv:cond-mat/0004497) and was half of it in CuCl (whose measured phonon we took from memory), and holes, edges of d or f bands and compounds of Pb, Bi or Po weren't tested."}, "notes": ["Spin–orbit coupling is left out. Where the edge is made of the p, d or f levels of Sb, it can change a mass severalfold, and the other values change with the mass.", "Masses are in electron masses, at the polar phonons' energy from each band edge, and α is the Fröhlich coupling. The model leaves out short-range forces, which can trap a carrier whatever its α.", "The remaining notes are on the crystal's structure and ground state.", "Without spin–orbit coupling, a narrow gap in r²SCAN+rVV10 of a compound of Sb, Te, Hg or Tl can be too wide as well as too narrow.", "With spin–orbit coupling a gap in r²SCAN+rVV10 is usually too narrow, so it needn't be nearer the real one than the gap without."], "caution": "Some of these results are doubtful; see the notes after them.", "structure": {"cell": {"a": 6.104}, "sites": [["Ga", "4a", 0, 0, 0], ["Sb", "4c", 0.25, 0.25, 0.25]], "relaxed_in": "r²SCAN+rVV10", "starting_structure": "a calculated one from the Materials Project"}, "values": {"electron_frohlich_coupling": 0.016, "electron_polaron_binding_meV": 0.47, "electron_polaron_mass_m_e": 0.029, "hole_frohlich_coupling": 0.049, "hole_polaron_binding_meV": 1.4, "hole_polaron_mass_m_e": 0.29, "mean_longitudinal_polar_phonon_meV": 29}, "ground_state": {"method": "r²SCAN+rVV10", "program": "dft", "energy_above_hull_meV_per_atom": 0, "magnetic_order": "none"}, "notes_on_the_results": {"notes": ["ε∞ is 15.17 and ε₀ is 16.3, and 1/ε∞ − 1/ε₀, as a mean over directions, is 0.00443. The longitudinal polar modes that screen most lie at about 29 meV.", "Electrons, at Γ: the conductivity mass is 0.029, and α uses ⟨√m⟩² = 0.029. Summed over the polar modes, α is 0.02, and with a mean phonon of 29 meV the length √(ħ/2mω) is 67.2 Å. The polaron is bound by 0.47 meV, and its mass is 0.029.", "Holes, at Γ: the conductivity mass is 0.29, and α uses ⟨√m⟩² = 0.26, over 3 bands. Summed over the polar modes, α is 0.05, and with a mean phonon of 29 meV the length √(ħ/2mω) is 22.3 Å. The polaron is bound by 1.4 meV, and its mass is 0.29. With the band's anisotropy, the coupling is taken to add to the polaron's mass as α = 0.05 would in a round band. By direction and band, the masses run from about 0.025 to 1.4 or more, so one mass stands for them only roughly.", "With so narrow a calculated gap, ε∞ and a light band's mass can be far off, and the polarons' values with them."]}, "run_times": {"this_property": ["r²SCAN+rVV10 finite-difference Γ-point phonons with their ground state (2 atoms, 9×9×9 k-mesh): 76 s on 4 vCPUs (Intel Xeon).", "r²SCAN DFPT permittivity and Born charges with their ground state (2 atoms, 9×9×9 k-mesh, 12×12×12 k-mesh for the field's response in a reduced basis): 2.2 min on 4 vCPUs (Intel Xeon).", "r²SCAN+rVV10 single point with band energies, 3 runs (2 atoms, 7×7×7 k-mesh): from 3 s (bands at 49 k-points) to 4 s (bands at 9 k-points) on 4 vCPUs (Intel Xeon), summing to 10 s.", "Together these used 15 vCPU-minutes."]}}